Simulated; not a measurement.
{"material": "Er₂Pt on AlN(0001)", "family": "contacts to nitride semiconductors", "design": {"semiconductor": "AlN", "face": "(0001)", "contact": "Er2Pt"}, "name": "Er₂Pt on AlN(0001)", "semiconductor": "AlN", "semiconductor_face": "(0001)", "contact": "Er2Pt", "contact_structure": "relaxed from COD 1524412", "contact_space_group": "Pnma", "spin": "none, so any magnetic order is left out", "terminating_element": null, "segregated_element": null, "method": "Periodic cells of alternating semiconductor and contact, each with two interfaces and its own orientation of the contact, which takes the strain. The learned potential PET-MAD chose each cell's endings and arrangement. Our DFT code then relaxed all but the semiconductor's middle in r²SCAN (PAW, 480 eV). A barrier joins r²SCAN's Fermi level to the bulk's HSE06 band edges through the electrostatic potential in that middle, with spin–orbit coupling in the valence edge. It is the named face's, and the interface energy is the mean of that face's and the opposite one's. The interface energy is against the bulk semiconductor and the strained contact, whose strain energy is the learned potential's, at the chemical potentials given, which are in the middle of any range that is left free, and against the pure element for any added atoms. That with no reservoir has each cell at the potentials that favour it least, of those that the two crystals allow. A relaxation has settled once its forces are under 0.12 eV/Å and the next step promises under 0.03 eV, or once they are under 0.35 eV/Å and two steps have gained under 0.03 eV.", "check_against_measurements": {"summary": "This method failed its comparison with measurements on such contacts. Against published electron barriers of 13 contacts on GaN and AlN, it was 1.16 eV off (root mean square), though studies of n-type and p-type layers differ by more than that among themselves. Within one study, the difference between two contacts was 1.00 eV off, which is worse than the 0.42 eV of predicting none. AlGaN₂, BN, most compounds and interface energies are unchecked. That comparison came before the search was made to favour stoichiometric faces, and a rerun of most of its cases was still worse than predicting none. The calculated gaps of GaN and AlN are 3.15 and 5.61 eV, against a measured 3.43 (Liu et al., MRS Proceedings) and 6.02 (Physical Review B 82, 075208, 2010). So these values are this method's, and aren't known to be a real contact's.", "properties": {}}, "known_limit": "Where our DFT code holds a lanthanide's 4f shell in the core, it uses pslibrary's PAW files with an added f projector. That projector was set by agreement with VASP, so a repeat in VASP isn't wholly independent.", "notes": ["with one cell, the barrier is that of the arrangement found, and another search could give a different one", "on this polar face the barrier is rough, as the potential's slope in the semiconductor's middle is followed in a straight line to the face", "the 4f electrons of Er are held in the core, as for a trivalent atom", "every interface is clean and at 0 K; the search lets the outer 3 to 4 Å of each crystal mix, which for a reactive metal can take up most or all of the contact, as that may be only 11 Å thick", "the search is short and can miss the lowest arrangement, and the barriers have no image lowering or band bending", "the k-mesh is shifted to leave out the zone's centre, so states at a band's very edge aren't sampled; a negative barrier means that the Fermi level lies in the band, and its size is rough", "VASP supplied the band edges' small steps from the k-mesh to the true extrema, and the spin–orbit shift", "the learned potential was given Y in place of Er", "in choosing the cells, any more or less N than a stoichiometric face has was priced at whichever end of the semiconductor's range of chemical potentials favours it least", "the search could add or remove outer atoms, so the element that meets the contact needn't be the one that usually ends this face"], "electron_barrier_eV": 2.67, "hole_barrier_eV": 2.94, "hse06_band_gap_eV": 5.61, "interface_energy_J_per_m2": 1.26, "interface_energy_with_no_reservoir_J_per_m2": 1.6, "values_are": "means over the cells", "cells_without_a_result": 0, "barrier_standard_error_eV": 0.27, "barrier_standard_error_is": "from the 0.27 eV by which such a contact's cells usually scatter", "chemical_potentials_against_the_elements_eV": {"Al": -1.63, "N": -1.63, "Er": -0.82, "Pt": -1.63}, "cells": [{"contact_face": "(100)", "contact_strains_percent": [-1.1, -6.9], "area_angstrom2": 75.2, "formula": "Al81Er38N81Pt21", "electron_barrier_eV": 2.67, "hole_barrier_eV": 2.94, "interface_energy_J_per_m2": 1.26, "rough_electron_barrier_at_the_opposite_face_eV": 1.83, "k_mesh": [4, 4, 1], "largest_force_eV_per_angstrom": 0.108, "relaxation_settled": true, "thickest_mixed_layer_angstrom": 0.0, "contact_atoms": 59, "contact_atoms_over_3.6_angstrom_from_the_semiconductors": 43, "structure_from_the_learned_potential": {"lattice_angstrom": [[9.318, 0.0, 0.0], [-4.659, 8.069, 0.0], [-5.647, 3.881, 41.911]], "species": ["Er", "Er", "Pt", "Pt", "Pt", "Pt", "Er", "Er", "Er", "Er", "Er", "Er", "N", "N", "N", "N", "N", "N", "N", "N", "N", "Al", "Al", "Al", "Al", "Al", "Al", "Al", "Al", "Al", "N", "N", "N", "N", "N", "N", "N", "N", "N", "Al", "Al", "Al", "Al", "Al", "Al", "Al", "Al", "Al", "N", "N", "N", "N", "N", "N", "N", "N", "N", "Al", "Al", "Al", "Al", "Al", "Al", "Al", "Al", "Al", "N", "N", "N", "N", "N", "N", "N", "N", "N", "Al", "Al", "Al", "Al", "Al", "Al", "Al", "Al", "Al", "N", "N", "N", "N", "N", "N", "N", "N", "N", "Al", "Al", "Al", "Al", "Al", "Al", "Al", "Al", "Al", "N", "N", "N", "N", "N", "N", "N", "N", "N", "Al", "Al", "Al", "Al", "Al", "Al", "Al", "Al", "Al", "N", "N", "N", "N", "N", "N", "N", "N", "N", "Al", "Al", "Al", "Al", "Al", "Al", "Al", "Al", "Al", "N", "N", "N", "N", "N", "N", "N", "N", "N", "Al", "Al", "Al", "Al", "Al", "Al", "Al", "Al", "Al", "N", "N", "N", "N", "N", "N", "N", "N", "N", "Al", "Al", "Al", "Al", "Al", "Al", "Al", "Al", "Al", "Pt", "Pt", "Pt", "Pt", "Pt", "Er", "Er", "Er", "Er", "Er", "Er", "Er", "Er", "Pt", "Pt", "Pt", "Pt", "Er", "Er", "Er", "Er", "Er", "Er", "Er", "Er", "Pt", "Pt", "Pt", "Pt", "Er", "Er", "Er", "Er", "Er", "Er", "Er", "Er", "Pt", "Pt", "Pt", "Pt", "Er", "Er", "Er", "Er", "Er", "Er"], "cartesian_positions_angstrom": [[2.545, 0.423, -14.994], [7.36, 0.45, -14.72], [0.219, 7.069, -14.179], [4.928, 6.781, -14.153], [6.861, 3.058, -13.815], [2.499, 2.958, -13.783], [4.786, 4.519, -12.454], [4.764, 1.238, -12.288], [-0.147, 3.459, -12.17], [-1.642, 6.259, -12.12], [1.92, 6.334, -12.084], [0.956, 0.616, -12.146], [0.006, 5.382, -10.474], [-1.588, 8.047, -10.458], [1.55, 8.051, -10.424], [4.669, 2.694, -10.393], [1.453, 2.652, -10.344], [6.202, 5.374, -10.356], [3.133, 5.385, -10.333], [-1.475, 2.719, -10.282], [0.028, 0.027, -10.185], [3.058, 1.823, -9.75], [6.283, 1.823, -9.729], [1.576, 4.432, -9.696], [0.005, 7.193, -9.697], [-1.584, 4.46, -9.64], [3.156, 7.207, -9.63], [4.66, 4.463, -9.609], [-3.135, 7.14, -9.602], [-0.028, 1.799, -9.539], [3.101, 1.789, -7.846], [-0.004, 7.173, -7.831], [1.549, 4.481, -7.818], [6.218, 1.791, -7.828], [-1.552, 4.496, -7.779], [3.101, 7.172, -7.769], [4.663, 4.479, -7.76], [-3.096, 7.16, -7.752], [-0.004, 1.794, -7.695], [4.658, 2.669, -7.185], [0.004, 5.383, -7.172], [6.207, 0.007, -7.176], [3.11, 0.008, -7.173], [3.096, 5.377, -7.161], [1.562, 2.69, -7.161], [7.753, 2.694, -7.148], [4.659, 8.064, -7.134], [-3.101, 5.375, -7.132], [-0.0, -0.008, -5.265], [-1.562, 2.693, -5.274], [-3.106, 5.377, -5.267], [3.11, 0.003, -5.293], [1.562, 2.693, -5.283], [0.003, 5.381, -5.293], [6.208, 0.001, -5.295], [4.657, 2.682, -5.299], [3.102, 5.377, -5.285], [3.102, 7.171, -4.667], [6.208, 1.792, -4.666], [4.655, 4.476, -4.67], [-3.103, 7.173, -4.663], [0.0, 1.794, -4.672], [-1.551, 4.483, -4.663], [0.001, 7.174, -4.669], [3.108, 1.793, -4.666], [1.554, 4.483, -4.665], [3.106, 7.173, -2.781], [6.212, 1.793, -2.781], [4.659, 4.483, -2.781], [-3.106, 7.173, -2.781], [0.0, 1.793, -2.781], [-1.553, 4.483, -2.781], [0.0, 7.173, -2.781], [3.106, 1.793, -2.781], [1.553, 4.483, -2.781], [0.0, 0.0, -2.193], [-1.553, 2.69, -2.193], [-3.106, 5.38, -2.193], [3.106, 0.0, -2.193], [1.553, 2.69, -2.193], [0.0, 5.38, -2.193], [6.212, 0.0, -2.193], [4.659, 2.69, -2.193], [3.106, 5.38, -2.193], [0.0, 0.0, -0.294], [-1.553, 2.69, -0.294], [-3.106, 5.38, -0.294], [3.106, 0.0, -0.294], [1.553, 2.69, -0.294], [0.0, 5.38, -0.294], [6.212, 0.0, -0.294], [4.659, 2.69, -0.294], [3.106, 5.38, -0.294], [3.106, 7.173, 0.294], [6.212, 1.793, 0.294], [4.659, 4.483, 0.294], [-3.106, 7.173, 0.294], [0.0, 1.793, 0.294], [-1.553, 4.483, 0.294], [0.0, 7.173, 0.294], [3.106, 1.793, 0.294], [1.553, 4.483, 0.294], [3.106, 7.173, 2.193], [6.212, 1.793, 2.193], [4.659, 4.483, 2.193], [-3.106, 7.173, 2.193], [0.0, 1.793, 2.193], [-1.553, 4.483, 2.193], [0.0, 7.173, 2.193], [3.106, 1.793, 2.193], [1.553, 4.483, 2.193], [0.0, 0.0, 2.781], [-1.553, 2.69, 2.781], [-3.106, 5.38, 2.781], [3.106, 0.0, 2.781], [1.553, 2.69, 2.781], [0.0, 5.38, 2.781], [6.212, 0.0, 2.781], [4.659, 2.69, 2.781], [3.106, 5.38, 2.781], [0.002, -0.006, 4.693], [-1.546, 2.69, 4.689], [-3.106, 5.392, 4.695], [3.104, -0.005, 4.691], [1.552, 2.689, 4.695], [0.002, 5.384, 4.688], [6.212, -0.011, 4.697], [4.652, 2.69, 4.688], [3.103, 5.384, 4.687], [3.114, 7.17, 5.276], [6.212, 1.789, 5.233], [4.656, 4.491, 5.248], [-3.105, 7.185, 5.289], [0.004, 1.782, 5.263], [-1.55, 4.491, 5.248], [-0.009, 7.171, 5.277], [3.101, 1.782, 5.262], [1.552, 4.487, 5.259], [6.212, 1.79, 7.127], [-1.55, 4.494, 7.153], [4.657, 4.498, 7.154], [1.552, 4.489, 7.172], [3.101, 1.774, 7.181], [0.006, 1.772, 7.185], [-0.016, 7.171, 7.209], [3.121, 7.166, 7.209], [-3.104, 7.2, 7.236], [-1.556, 2.692, 7.663], [4.662, 2.694, 7.662], [6.212, 0.008, 7.709], [1.554, 2.695, 7.717], [-3.104, 5.387, 7.716], [-0.002, 5.37, 7.754], [3.106, 5.365, 7.757], [4.653, 8.069, 7.821], [3.112, 0.007, 7.825], [7.755, 2.696, 9.548], [4.662, 2.701, 9.543], [6.211, 0.027, 9.604], [1.553, 2.71, 9.62], [-3.103, 5.387, 9.621], [-0.016, 5.346, 9.696], [3.113, 5.336, 9.704], [4.63, 8.068, 9.866], [3.137, 0.016, 9.877], [6.21, 1.81, 10.18], [-0.016, 1.875, 10.25], [-1.595, 4.467, 10.232], [4.704, 4.468, 10.226], [3.125, 1.898, 10.281], [3.002, 7.119, 10.296], [0.098, 7.125, 10.301], [1.54, 4.48, 10.348], [-3.1, 7.118, 10.399], [7.684, 2.788, 12.243], [4.931, 2.786, 12.236], [1.462, 2.595, 12.388], [1.555, 6.919, 12.532], [-3.118, 5.66, 12.526], [8.851, 0.208, 12.947], [3.613, 0.29, 12.973], [3.327, 4.801, 13.415], [-0.241, 4.875, 13.496], [6.279, 2.495, 14.672], [1.528, 2.083, 15.078], [-3.105, 6.612, 15.151], [1.568, 7.176, 15.39], [3.741, 0.377, 15.961], [8.678, 0.39, 15.956], [1.55, 4.555, 16.53], [6.249, 4.456, 16.848], [3.916, 2.938, 17.24], [-0.774, 2.89, 17.329], [-0.808, 6.262, 17.842], [3.95, 6.295, 17.853], [6.193, 0.788, 18.592], [1.618, 0.799, 18.571], [1.58, 4.303, 19.408], [6.222, 4.22, 19.585], [3.848, 2.808, 20.189], [-0.714, 2.824, 20.25], [1.563, 6.813, 20.568], [-3.065, 6.828, 20.547], [3.911, 0.2, 21.113], [8.566, 0.163, 21.049], [-0.75, 5.038, 22.017], [3.9, 5.002, 22.026], [6.282, 2.199, 22.39], [1.552, 2.286, 22.292], [1.578, 7.045, 23.479], [-3.09, 7.094, 23.491], [3.926, 0.399, 24.068], [8.538, 0.426, 24.032], [1.608, 4.415, 24.197], [6.247, 4.396, 24.046], [3.884, 3.014, 24.85], [-0.7, 3.044, 24.863], [-0.758, 6.468, 26.117], [3.893, 6.532, 26.096], [6.206, 1.039, 26.423], [1.559, 1.038, 26.507]]}, "structure_relaxed_in_r2scan": {"lattice_angstrom": [[9.318, 0.0, 0.0], [-4.659, 8.069, 0.0], [-5.536, 4.084, 41.296]], "species": ["Er", "Er", "Pt", "Pt", "Pt", "Pt", "Er", "Er", "Er", "Er", "Er", "Er", "N", "N", "N", "N", "N", "N", "N", "N", "N", "Al", "Al", "Al", "Al", "Al", "Al", "Al", "Al", "Al", "N", "N", "N", "N", "N", "N", "N", "N", "N", "Al", "Al", "Al", "Al", "Al", "Al", "Al", "Al", "Al", "N", "N", "N", "N", "N", "N", "N", "N", "N", "Al", "Al", "Al", "Al", "Al", "Al", "Al", "Al", "Al", "N", "N", "N", "N", "N", "N", "N", "N", "N", "Al", "Al", "Al", "Al", "Al", "Al", "Al", "Al", "Al", "N", "N", "N", "N", "N", "N", "N", "N", "N", "Al", "Al", "Al", "Al", "Al", "Al", "Al", "Al", "Al", "N", "N", "N", "N", "N", "N", "N", "N", "N", "Al", "Al", "Al", "Al", "Al", "Al", "Al", "Al", "Al", "N", "N", "N", "N", "N", "N", "N", "N", "N", "Al", "Al", "Al", "Al", "Al", "Al", "Al", "Al", "Al", "N", "N", "N", "N", "N", "N", "N", "N", "N", "Al", "Al", "Al", "Al", "Al", "Al", "Al", "Al", "Al", "N", "N", "N", "N", "N", "N", "N", "N", "N", "Al", "Al", "Al", "Al", "Al", "Al", "Al", "Al", "Al", "Pt", "Pt", "Pt", "Pt", "Pt", "Er", "Er", "Er", "Er", "Er", "Er", "Er", "Er", "Pt", "Pt", "Pt", "Pt", "Er", "Er", "Er", "Er", "Er", "Er", "Er", "Er", "Pt", "Pt", "Pt", "Pt", "Er", "Er", "Er", "Er", "Er", "Er", "Er", "Er", "Pt", "Pt", "Pt", "Pt", "Er", "Er", "Er", "Er", "Er", "Er"], "cartesian_positions_angstrom": [[2.418, 0.482, -14.926], [7.3, 0.55, -14.73], [0.164, 7.181, -14.101], [4.806, 6.816, -14.065], [6.891, 3.173, -13.825], [2.457, 3.066, -13.705], [4.75, 4.513, -12.433], [4.787, 1.234, -12.265], [-0.232, 3.472, -12.066], [-1.694, 6.274, -12.16], [1.933, 6.333, -12.118], [0.874, 0.605, -12.154], [-0.005, 5.37, -10.408], [-1.574, 8.039, -10.392], [1.548, 8.048, -10.387], [4.668, 2.696, -10.357], [1.456, 2.656, -10.275], [6.201, 5.383, -10.296], [3.125, 5.392, -10.303], [-1.48, 2.721, -10.184], [0.031, 0.036, -10.145], [3.056, 1.813, -9.753], [6.277, 1.819, -9.724], [1.573, 4.439, -9.696], [0.002, 7.179, -9.701], [-1.593, 4.478, -9.622], [3.153, 7.208, -9.648], [4.66, 4.477, -9.611], [-3.126, 7.151, -9.61], [-0.019, 1.796, -9.523], [3.103, 1.79, -7.817], [-0.0, 7.171, -7.804], [1.551, 4.484, -7.788], [6.212, 1.788, -7.798], [-1.552, 4.502, -7.737], [3.099, 7.174, -7.754], [4.658, 4.477, -7.74], [-3.095, 7.166, -7.728], [0.0, 1.793, -7.659], [4.657, 2.669, -7.192], [0.008, 5.385, -7.174], [6.208, 0.005, -7.184], [3.114, 0.009, -7.182], [3.096, 5.381, -7.172], [1.566, 2.692, -7.169], [7.752, 2.694, -7.163], [4.659, 8.062, -7.148], [-3.106, 5.38, -7.143], [0.002, -0.01, -5.256], [-1.561, 2.697, -5.266], [-3.11, 5.378, -5.258], [3.111, 0.004, -5.28], [1.56, 2.694, -5.269], [0.004, 5.38, -5.276], [6.206, 0.0, -5.281], [4.659, 2.682, -5.285], [3.105, 5.381, -5.274], [3.103, 7.174, -4.677], [6.211, 1.793, -4.678], [4.655, 4.477, -4.681], [-3.102, 7.173, -4.675], [-0.002, 1.793, -4.687], [-1.553, 4.486, -4.675], [-0.0, 7.173, -4.678], [3.108, 1.795, -4.677], [1.557, 4.484, -4.675], [3.106, 7.173, -2.781], [6.212, 1.793, -2.781], [4.659, 4.483, -2.781], [-3.106, 7.173, -2.781], [0.0, 1.793, -2.781], [-1.553, 4.483, -2.781], [0.0, 7.173, -2.781], [3.106, 1.793, -2.781], [1.553, 4.483, -2.781], [0.0, 0.0, -2.193], [-1.553, 2.69, -2.193], [-3.106, 5.38, -2.193], [3.106, 0.0, -2.193], [1.553, 2.69, -2.193], [0.0, 5.38, -2.193], [6.212, 0.0, -2.193], [4.659, 2.69, -2.193], [3.106, 5.38, -2.193], [0.0, 0.0, -0.294], [-1.553, 2.69, -0.294], [-3.106, 5.38, -0.294], [3.106, 0.0, -0.294], [1.553, 2.69, -0.294], [0.0, 5.38, -0.294], [6.212, 0.0, -0.294], [4.659, 2.69, -0.294], [3.106, 5.38, -0.294], [3.106, 7.173, 0.294], [6.212, 1.793, 0.294], [4.659, 4.483, 0.294], [-3.106, 7.173, 0.294], [0.0, 1.793, 0.294], [-1.553, 4.483, 0.294], [0.0, 7.173, 0.294], [3.106, 1.793, 0.294], [1.553, 4.483, 0.294], [3.106, 7.173, 2.193], [6.212, 1.793, 2.193], [4.659, 4.483, 2.193], [-3.106, 7.173, 2.193], [0.0, 1.793, 2.193], [-1.553, 4.483, 2.193], [0.0, 7.173, 2.193], [3.106, 1.793, 2.193], [1.553, 4.483, 2.193], [0.0, 0.0, 2.781], [-1.553, 2.69, 2.781], [-3.106, 5.38, 2.781], [3.106, 0.0, 2.781], [1.553, 2.69, 2.781], [0.0, 5.38, 2.781], [6.212, 0.0, 2.781], [4.659, 2.69, 2.781], [3.106, 5.38, 2.781], [0.001, -0.005, 4.679], [-1.549, 2.69, 4.674], [-3.105, 5.392, 4.68], [3.104, -0.004, 4.677], [1.553, 2.689, 4.682], [0.001, 5.386, 4.673], [6.211, -0.01, 4.683], [4.654, 2.69, 4.673], [3.104, 5.385, 4.673], [3.113, 7.172, 5.289], [6.211, 1.789, 5.248], [4.656, 4.49, 5.256], [-3.106, 7.186, 5.297], [0.001, 1.782, 5.271], [-1.55, 4.491, 5.258], [-0.008, 7.173, 5.289], [3.105, 1.782, 5.271], [1.552, 4.491, 5.266], [6.213, 1.792, 7.126], [-1.552, 4.495, 7.143], [4.658, 4.492, 7.14], [1.556, 4.498, 7.158], [3.102, 1.777, 7.168], [0.0, 1.771, 7.168], [-0.011, 7.166, 7.198], [3.114, 7.169, 7.198], [-3.105, 7.2, 7.213], [-1.557, 2.696, 7.7], [4.662, 2.695, 7.702], [6.209, 0.009, 7.751], [1.551, 2.699, 7.718], [-3.107, 5.388, 7.739], [-0.001, 5.367, 7.785], [3.112, 5.367, 7.784], [4.653, 8.068, 7.844], [3.112, 0.004, 7.843], [7.754, 2.707, 9.562], [4.659, 2.711, 9.563], [6.209, 0.022, 9.626], [1.552, 2.707, 9.584], [-3.103, 5.391, 9.609], [0.0, 5.357, 9.699], [3.115, 5.35, 9.695], [4.646, 8.077, 9.827], [3.12, 0.014, 9.821], [6.204, 1.81, 10.243], [-0.007, 1.872, 10.245], [-1.591, 4.491, 10.266], [4.707, 4.488, 10.278], [3.114, 1.877, 10.259], [3.033, 7.126, 10.326], [0.063, 7.138, 10.342], [1.557, 4.468, 10.35], [-3.102, 7.116, 10.427], [7.696, 2.808, 12.234], [4.877, 2.801, 12.287], [1.565, 2.682, 12.317], [1.545, 7.1, 12.523], [-3.151, 5.721, 12.563], [8.871, 0.27, 12.938], [3.584, 0.371, 13.014], [3.349, 4.976, 13.337], [-0.223, 5.015, 13.302], [6.369, 2.692, 14.602], [1.48, 2.238, 14.955], [-3.114, 6.713, 15.067], [1.54, 7.348, 15.23], [3.703, 0.502, 15.96], [8.688, 0.5, 15.771], [1.513, 4.7, 16.377], [6.265, 4.554, 16.72], [3.886, 3.165, 17.044], [-0.788, 2.832, 17.308], [-0.763, 6.173, 17.523], [3.863, 6.432, 17.596], [5.924, 0.846, 18.428], [1.843, 0.714, 18.268], [1.556, 4.381, 19.166], [6.185, 4.396, 19.365], [3.868, 2.908, 19.944], [-0.77, 2.994, 20.074], [1.519, 6.918, 20.392], [-3.047, 6.981, 20.412], [3.898, 0.371, 21.019], [8.544, 0.266, 20.627], [-0.731, 5.262, 21.684], [3.835, 5.199, 21.611], [6.359, 2.352, 21.952], [1.486, 2.394, 21.852], [1.581, 7.265, 23.26], [-3.149, 7.304, 23.221], [3.874, 0.643, 23.895], [8.509, 0.712, 23.572], [1.571, 4.569, 23.559], [6.305, 4.592, 23.508], [3.919, 3.337, 24.272], [-0.694, 3.294, 24.434], [-0.793, 6.672, 25.756], [3.923, 7.076, 25.898], [6.105, 1.343, 25.858], [1.737, 1.342, 25.97]]}}], "notes_on_the_results": {"notes": ["the search could add or remove atoms at the chemical potentials given, as if from a reservoir, and the interface energy includes what that gained; had the two crystals been their only source, with pure elements left over, the same cells would give 1.60 J/m², or less if those elements reacted in turn"]}, "run_times": ["structure search with the learned potential PET-MAD (221 atoms): 890 s on 16 vCPUs (AMD EPYC).", "r²SCAN relaxation in our DFT code (221 atoms): 789 s on 16 vCPUs (Intel Xeon).", "r²SCAN single point in our DFT code (221 atoms): 2,589 s on 16 vCPUs (AMD EPYC)."]}